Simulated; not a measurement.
{"film": "amorphous InGaZnO₄", "guest": "Ru", "charge": "+4", "method": "Plane-wave PAW DFT in our DFT code, at Γ, in fixed periodic cells with one added atom of the guest. Many starts were proposed by a learned potential, and r²SCAN found every structure here, with a cutoff of 330 eV, coarse grids and a held total spin. Energies are single points at those structures, with a free spin and the program's search for lower electronic states, in r²SCAN, r²SCAN+rVV10 and PBEsol at 570 eV, and in HSE06 and DD-PBE0 at 510 eV. (The cutoffs are smooth, and the program's warnings quote their upper ends, 10% higher.) Another method may prefer another site, spin or path than r²SCAN's. DD-PBE0 is PBE0 with 1/ε∞ of exact exchange, here 0.25. A full shell with a wide gap was tested for a magnetic state only in r²SCAN. There is no spin–orbit coupling, and no thermal or zero-point term. A cell's highest filled and lowest empty Kohn–Sham levels are given where they lie at the guest, shifted for its images, which can put them outside the gap.", "cells": "The film is modelled by 6 periodic cells, with no surface, which were chosen from 8 for a low energy and a wide gap. First the learned potential PET-MAD-S 1.6 quenched them from the melt at a median rate of about 60 K/ps, with springs to keep hot anions from pairing. r²SCAN, in an earlier build of our DFT code, then aged each by keeping whichever of over 100 local disturbances lowered it, and r²SCAN+rVV10 relaxed it to zero stress. This record uses 3 of them.", "check_against_measurements": "This film and charge haven't been checked. In the method's main check, which it missed, singly charged ions' barriers in SiO₂ and As₂Se₃ were about a quarter too low. Six looser comparisons were from 56% too low to 31% too high, and four disputed or doubtful measurements were missed by factors of 2 to 9.", "known_errors": "Cells' barriers scatter by a median 21% of their mean. A missed chain leaves a barrier too high, and a missed site too low. Searched twice as hard from another seed, 11 barriers under 2.8 eV moved by a mean of 7% (37% at worst). Higher ones are usually too high: 11 moved by a mean of 12% (39% at worst), mostly downwards. The RPA, at r²SCAN's structures, differed from 113 full shells' barriers by a mean of 4%, and VASP's r²SCAN from 14 barriers by 1%. In cells four times as large, 9 barriers at charge +1 moved by a mean of 1.4%, and 3 other saddles weren't found again. Real films have rarer and deeper traps, and other defects, than a few small cells do.", "film_alone": {"atoms_in_a_cell": {"Ga": 15, "In": 15, "O": 60, "Zn": 15}, "density_g_per_cm3": 6.12, "r²SCAN_permittivity_at_Γ_as_a_median_of_three_cells": {"static": 12.6, "optical": 3.97}, "gap_at_Γ_eV": {"r²SCAN": 1.51, "r²SCAN+rVV10": 1.47, "PBEsol": 0.96, "HSE06": 2.66, "DD-PBE0": 3.38}}, "definitions": "A cell's barrier is the highest top on the lowest chain of hops found that takes the guest from its lowest site to a site at least 10 Å away, and counts from the lowest site. The search, in r²SCAN, pulled the guest from the low sites in many directions, ran elastic bands between some of them, converged the saddles that mattered, and relaxed to both sides of each. The other methods were run only at the first site and r²SCAN's one or two highest tops, so they can miss their own highest. It's that atom's own barrier, with no field and no other defect. The charge is the whole cell's, and the barrier has no correction for its images. The film's strain energy is that of its atoms as they stand, with the guest taken away, over the untouched film. Its lasting change compares the last site with the first, each emptied and relaxed. Two of the film's atoms count as bonded up to 0.33 Å over their covalent radii's sum, unless both are Si, Ge, B or P and they share two or more N, O or C neighbours. A bond is listed as broken or made only if their distance also changes by over 0.5 Å, and a metal's contacts with metals, Si or Ge aren't listed.", "this_charge's_mean_energy_over_the_stablest_at_mid-gap_eV": {"r²SCAN": 0.0, "HSE06": 0.0}, "mean_barrier_eV": {"r²SCAN": 4.92, "r²SCAN+rVV10": 4.9, "PBEsol": 4.56, "HSE06": 5.2, "DD-PBE0": 5.21}, "methods_spread_percent_of_r²SCAN's": 13, "methods_agree_on_the_cells'_order": false, "rates": {"about": "log₁₀ of the rate a second of such a move, from each method's mean barrier, with an assumed prefactor of 10¹³ a second, no field, and the film and the charge unchanged. An error of 0.2 eV is 1.5 powers of ten at 400 °C.", "100 °C": {"r²SCAN": -53.4, "r²SCAN+rVV10": -53.2, "PBEsol": -48.6, "HSE06": -57.2, "DD-PBE0": -57.4, "r²SCAN's_slowest_and_fastest_cells": [-58.2, -44.2]}, "400 °C": {"r²SCAN": -23.8, "r²SCAN+rVV10": -23.7, "PBEsol": -21.1, "HSE06": -25.9, "DD-PBE0": -26.0, "r²SCAN's_slowest_and_fastest_cells": [-26.5, -18.7]}}, "by_cell": {"cell 1": {"search": "17 paths that a learned potential proposed, 941 pulls and 43 bands met 677 sites and 135 converged saddles, in 55,976 force calls, of which the last 9,292 gained little or nothing. It had gone on from a lower site that was found after it first ended.", "barrier_eV": {"r²SCAN": 4.24, "r²SCAN+rVV10": 4.21, "PBEsol": 4.16, "HSE06": 4.51, "DD-PBE0": 4.5}, "r²SCAN": {"lowest_site": {"film's_bonds_changed": {"broken": {"Ga–O": 5, "In–O": 8, "Zn–O": 11}, "made": {"Ga–O": 6, "In–O": 10, "Zn–O": 10}}, "neighbours_Å": "O 1.88, O 1.95, O 1.96, O 2.03, O 2.15, O 2.19", "guest's_Bader_charge_e": 1.82, "cell's_moment_μB": 2.0, "guest's_Hirshfeld_moment_μB": 1.42, "highest_filled_level": {"over_the_film's_valence_edge_eV": -0.08, "share_on_the_guest": 0.65}, "film's_strain_energy_eV": 7.61, "atoms_within_3.6_Å_of_the_guest_xyz": "O -0.48 1.19 1.37; O 0.46 -1.34 1.34; O 0.44 -1.41 -1.29; O 1.89 0.64 -0.38; O -1.82 -1.11 0.26; O -0.47 1.76 -1.22; In -1.59 -1.89 -1.75; Zn 1.38 2.07 -1.86; Ga -1.15 -2.31 1.75; Ga 2.83 -0.81 -1.09; In 0.42 -0.23 3.13; In -0.68 3.16 0.39; Zn -2.04 1.18 -2.28; Zn -3.25 0.24 0.50; Zn 0.81 -0.74 -3.12; O -1.17 -0.38 -3.20"}, "highest_top": {"distance_from_the_lowest_site_Å": 3.2, "film's_bonds_changed_since_then": {"broken": {"Ga–O": 8, "In–O": 8, "Zn–O": 12}, "made": {"Ga–O": 6, "In–O": 5, "Zn–O": 11}}, "neighbours_Å": "O 1.80, O 1.94, O 2.05, O 2.10, O 2.54, O 2.54, Zn 2.67", "guest's_Bader_charge_e": 1.72, "cell's_moment_μB": 2.0, "guest's_Hirshfeld_moment_μB": 1.36, "highest_filled_level": {"over_the_film's_valence_edge_eV": -0.02, "share_on_the_guest": 0.61}, "film's_strain_energy_eV": 8.5, "atoms_within_3.6_Å_of_the_guest_xyz": "O -1.18 -1.19 0.67; O 1.57 -1.03 -0.50; O -0.57 -0.39 -1.93; O 0.07 1.96 -0.75; O 1.32 -0.52 2.10; O -1.09 1.48 1.75; Zn 0.59 2.30 1.24; Zn -2.17 -1.25 -1.29; Zn -1.81 2.21 -1.09; O 2.42 1.60 0.94; Zn 3.04 0.37 -0.48; Ga 1.87 -2.17 1.19; O -3.01 0.70 -0.75; In 1.09 -1.56 -2.66; Ga -1.13 -3.08 1.04"}, "hops": [{"top_eV": 3.48, "top_is": "the highest point of a pull or a band, as no saddle converged", "neighbours_at_the_top_Å": "O 1.90, O 1.92, O 1.97, O 2.04, O 2.07", "next_site_eV": 0.56, "neighbours_there_Å": "O 1.89, O 1.91, O 1.92, O 2.08, O 2.09, O 2.19", "guest_moves_Å": 2.1, "film's_largest_move_Å": 2.6, "lesser_sites_passed": 3}, {"top_eV": 4.24, "neighbours_at_the_top_Å": "O 1.80, O 1.94, O 2.05, O 2.10, O 2.54, O 2.54, Zn 2.67", "next_site_eV": 1.44, "neighbours_there_Å": "O 1.94, O 1.97, O 2.00, O 2.00, O 2.16, O 2.19", "guest_moves_Å": 4.1, "film's_largest_move_Å": 1.9, "lesser_sites_passed": 9}, {"top_eV": 3.54, "neighbours_at_the_top_Å": "O 1.84, O 1.93, O 1.95, O 1.98, O 2.62", "next_site_eV": 1.82, "neighbours_there_Å": "O 1.92, O 2.01, O 2.03, O 2.06, O 2.09, O 2.14", "guest_moves_Å": 2.8, "film's_largest_move_Å": 3.0, "lesser_sites_passed": 1}, {"top_eV": 3.82, "top_is": "the highest point of a pull or a band, as no saddle converged", "neighbours_at_the_top_Å": "O 1.87, O 2.00, O 2.02, O 2.12, O 2.19, O 2.23", "next_site_eV": 1.93, "neighbours_there_Å": "O 1.91, O 2.02, O 2.02, O 2.03, O 2.18, O 2.32", "guest_moves_Å": 2.8, "film's_largest_move_Å": 3.7, "lesser_sites_passed": 15}, {"top_eV": 3.93, "top_is": "the highest point of a pull or a band, as no saddle converged", "neighbours_at_the_top_Å": "O 1.90, O 1.93, O 2.01, O 2.14, O 2.14, O 2.70", "next_site_eV": 1.95, "neighbours_there_Å": "O 1.90, O 2.01, O 2.01, O 2.05, O 2.20, O 2.26", "guest_moves_Å": 0.1, "film's_largest_move_Å": 0.7}, {"top_eV": 3.98, "neighbours_at_the_top_Å": "O 1.84, O 1.98, O 2.05, O 2.07, O 2.63", "next_site_eV": 3.27, "neighbours_there_Å": "O 1.87, O 1.99, O 2.06, O 2.11, O 2.14, O 2.33", "guest_moves_Å": 1.9, "film's_largest_move_Å": 1.4, "lesser_sites_passed": 1}], "film's_bonds_changed_at_the_end": {"broken": {"Ga–O": 7, "In–O": 17, "Zn–O": 20}, "made": {"Ga–O": 7, "In–O": 12, "Zn–O": 19}}, "lasting_change_in_the_film_eV": 1.28}}, "cell 2": {"search": "8 paths that a learned potential proposed, 167 pulls and 13 bands met 191 sites and 25 converged saddles, in 11,786 force calls, of which the last 5,467 gained little or nothing.", "barrier_eV": {"r²SCAN": 5.27, "r²SCAN+rVV10": 5.27, "PBEsol": 4.67, "HSE06": 5.62, "DD-PBE0": 5.66}, "r²SCAN": {"lowest_site": {"film's_bonds_changed": {"broken": {"Ga–O": 1, "In–O": 1, "Zn–O": 3}, "made": {"In–O": 1, "Zn–O": 4}}, "neighbours_Å": "O 1.91, O 1.92, O 2.06, O 2.11, O 2.13, O 2.17", "guest's_Bader_charge_e": 1.88, "cell's_moment_μB": 2.0, "guest's_Hirshfeld_moment_μB": 1.47, "highest_filled_level": {"over_the_film's_valence_edge_eV": -0.58, "share_on_the_guest": 0.69}, "film's_strain_energy_eV": 6.93, "atoms_within_3.6_Å_of_the_guest_xyz": "O 0.40 0.01 1.87; O -0.12 0.08 -1.91; O 0.92 -1.85 0.03; O -1.70 -1.25 -0.03; O -1.03 1.86 -0.03; O 1.65 1.39 0.20; Ga 0.51 2.88 0.35; Zn -0.75 -2.83 -0.69; Ga 2.21 0.81 2.05; Zn 1.08 -2.34 1.88; In -1.35 1.92 -2.28; O -2.58 0.39 2.17; Zn -3.04 -0.61 -1.55; Ga -2.87 -1.26 1.47"}, "highest_top": {"distance_from_the_lowest_site_Å": 2.1, "film's_bonds_changed_since_then": {"broken": {"Ga–O": 2, "In–O": 4, "Zn–O": 6}, "made": {"Ga–O": 2, "In–O": 4, "Zn–O": 5}}, "neighbours_Å": "O 1.76, O 1.82, O 1.84, O 2.38, In 2.52", "guest's_Bader_charge_e": 1.51, "cell's_moment_μB": 2.0, "guest's_Hirshfeld_moment_μB": 1.22, "highest_filled_level": {"over_the_film's_valence_edge_eV": -1.1, "share_on_the_guest": 0.27}, "lowest_empty_level": {"over_the_film's_valence_edge_eV": 0.15, "share_on_the_guest": 0.49}, "film's_strain_energy_eV": 8.94, "atoms_within_3.6_Å_of_the_guest_xyz": "O -1.14 1.27 -0.43; O 1.76 0.45 -0.14; O -0.14 -1.39 1.19; O -1.19 -1.77 -1.07; Zn 1.65 0.47 1.83; In 0.06 -0.44 -2.48; Zn -2.16 -1.72 0.74; Zn -1.70 1.44 1.86; O -0.16 0.82 2.84; O -2.94 -0.11 1.32; Zn -0.05 -1.16 3.16; O 0.97 1.35 -3.18"}, "hops": [{"top_eV": 3.77, "top_is": "the highest point of a pull or a band, as no saddle converged", "neighbours_at_the_top_Å": "O 1.80, O 1.91, O 2.03, O 2.03", "next_site_eV": 1.4, "neighbours_there_Å": "O 1.86, O 1.98, O 2.01, O 2.10, O 2.12, O 2.25", "guest_moves_Å": 1.8, "film's_largest_move_Å": 3.9}, {"top_eV": 5.27, "neighbours_at_the_top_Å": "O 1.76, O 1.82, O 1.84, O 2.38, In 2.52", "next_site_eV": 1.54, "neighbours_there_Å": "O 1.96, O 1.99, O 2.02, O 2.03, O 2.04, O 2.09", "guest_moves_Å": 2.9, "film's_largest_move_Å": 2.9, "lesser_sites_passed": 5}, {"top_eV": 4.0, "neighbours_at_the_top_Å": "O 1.84, O 1.85, O 1.91, O 2.06", "next_site_eV": 3.19, "neighbours_there_Å": "O 1.90, O 1.91, O 1.96, O 2.09, O 2.10", "guest_moves_Å": 1.6, "film's_largest_move_Å": 1.1, "lesser_sites_passed": 2}, {"top_eV": 4.67, "neighbours_at_the_top_Å": "O 1.76, O 1.86, O 1.90, O 2.67", "next_site_eV": 2.25, "neighbours_there_Å": "O 1.91, O 1.94, O 1.97, O 2.04, O 2.16, O 2.23", "guest_moves_Å": 1.8, "film's_largest_move_Å": 1.5, "lesser_sites_passed": 2}, {"top_eV": 4.12, "neighbours_at_the_top_Å": "O 1.84, O 1.87, O 2.00, O 2.02, O 2.63, O 2.71", "next_site_eV": 1.38, "neighbours_there_Å": "O 1.91, O 1.92, O 2.05, O 2.07, O 2.12, O 2.21", "guest_moves_Å": 2.5, "film's_largest_move_Å": 2.1, "lesser_sites_passed": 3}, {"top_eV": 3.49, "neighbours_at_the_top_Å": "O 1.72, O 1.97, O 2.05, O 2.08, O 2.61, O 2.64", "next_site_eV": 2.09, "neighbours_there_Å": "O 1.88, O 1.95, O 1.98, O 1.98, O 2.04, O 2.42", "guest_moves_Å": 3.0, "film's_largest_move_Å": 2.3, "lesser_sites_passed": 4}], "film's_bonds_changed_at_the_end": {"broken": {"Ga–O": 2, "In–O": 3, "Zn–O": 4}, "made": {"In–O": 4, "Zn–O": 3}}, "lasting_change_in_the_film_eV": -0.68}}, "cell 3": {"search": "284 pulls and 14 bands met 224 sites and 21 converged saddles, in 15,701 force calls, of which the last 5,461 gained little or nothing.", "barrier_eV": {"r²SCAN": 5.24, "r²SCAN+rVV10": 5.21, "PBEsol": 4.86, "HSE06": 5.46, "DD-PBE0": 5.48}, "r²SCAN": {"lowest_site": {"film's_bonds_changed": {"broken": {"Ga–O": 4, "In–O": 6, "Zn–O": 7}, "made": {"Ga–O": 2, "In–O": 4, "Zn–O": 5}}, "neighbours_Å": "O 1.90, O 1.95, O 2.02, O 2.08, O 2.10, O 2.10", "guest's_Bader_charge_e": 1.89, "cell's_moment_μB": 2.0, "guest's_Hirshfeld_moment_μB": 1.5, "highest_filled_level": {"over_the_film's_valence_edge_eV": 0.25, "share_on_the_guest": 0.58}, "film's_strain_energy_eV": 8.01, "atoms_within_3.6_Å_of_the_guest_xyz": "O 0.71 1.63 0.67; O -0.51 -1.57 -1.05; O -0.97 1.07 -1.40; O 1.78 0.05 -1.08; O 0.93 -1.23 1.42; O -1.80 -0.36 1.01; Zn -2.50 -1.04 -0.69; In 0.32 -3.03 0.27; Zn -1.26 2.78 -0.46; In 2.89 -1.01 0.55; In 2.48 2.05 -0.64; Zn -0.14 -1.37 -2.99; Zn 0.20 2.65 2.15; O 2.26 -2.72 -0.53"}, "highest_top": {"distance_from_the_lowest_site_Å": 9.8, "film's_bonds_changed_since_then": {"broken": {"Ga–O": 6, "In–O": 10, "Zn–O": 13}, "made": {"Ga–O": 7, "In–O": 8, "Zn–O": 14}}, "neighbours_Å": "O 1.86, O 1.89, O 1.99, O 2.00, O 2.22", "guest's_Bader_charge_e": 1.79, "cell's_moment_μB": 2.0, "guest's_Hirshfeld_moment_μB": 1.42, "highest_filled_level": {"over_the_film's_valence_edge_eV": 0.14, "share_on_the_guest": 0.56}, "film's_strain_energy_eV": 10.68, "atoms_within_3.6_Å_of_the_guest_xyz": "O 1.71 -0.52 -0.48; O -0.22 -0.28 1.86; O -1.86 0.70 0.00; O 0.48 1.84 -0.63; O -0.60 -2.13 -0.16; Zn -0.22 1.22 -2.35; O -0.08 -0.69 -2.79; In 0.95 -2.20 -1.68; In -2.89 -0.40 1.44; Zn 1.50 -1.09 2.70; Ga -2.74 2.11 -0.85; Ga -0.75 0.60 3.46; Ga 1.99 2.67 -1.34"}, "hops": [{"top_eV": 3.01, "neighbours_at_the_top_Å": "O 1.76, O 1.81, O 1.92, O 2.37", "next_site_eV": 0.34, "neighbours_there_Å": "O 1.84, O 1.99, O 2.05, O 2.10, O 2.11, O 2.23", "guest_moves_Å": 2.5, "film's_largest_move_Å": 3.3, "lesser_sites_passed": 3}, {"top_eV": 2.81, "top_is": "the highest point of a pull or a band, as no saddle converged", "neighbours_at_the_top_Å": "O 1.85, O 1.92, O 1.92, O 1.94, O 2.42", "next_site_eV": 0.57, "neighbours_there_Å": "O 1.91, O 1.96, O 2.02, O 2.05, O 2.16, O 2.18", "guest_moves_Å": 0.1, "film's_largest_move_Å": 1.7, "lesser_sites_passed": 1}, {"top_eV": 4.36, "neighbours_at_the_top_Å": "O 1.85, O 1.96, O 2.00, O 2.04, O 2.27, O 2.36", "next_site_eV": 1.8, "neighbours_there_Å": "O 1.87, O 1.96, O 2.07, O 2.08, O 2.13, O 2.17", "guest_moves_Å": 3.7, "film's_largest_move_Å": 2.3, "lesser_sites_passed": 7}, {"top_eV": 4.44, "top_is": "the highest point of a pull or a band, as no saddle converged", "neighbours_at_the_top_Å": "O 1.83, O 1.84, O 1.98, O 2.04", "next_site_eV": 2.75, "neighbours_there_Å": "O 1.82, O 1.98, O 2.00, O 2.08, O 2.16, O 2.25, Zn 2.62", "guest_moves_Å": 2.5, "film's_largest_move_Å": 1.1, "lesser_sites_passed": 1}, {"top_eV": 5.13, "neighbours_at_the_top_Å": "O 1.91, O 1.97, O 1.99, O 2.01, O 2.25, O 2.29, Zn 2.45", "next_site_eV": 3.08, "neighbours_there_Å": "O 1.79, O 1.94, O 2.04, O 2.10, O 2.17", "guest_moves_Å": 2.4, "film's_largest_move_Å": 3.6, "lesser_sites_passed": 8}, {"top_eV": 5.24, "neighbours_at_the_top_Å": "O 1.86, O 1.89, O 1.99, O 2.00, O 2.22", "next_site_eV": 4.49, "neighbours_there_Å": "O 1.83, O 2.02, O 2.05, O 2.07, O 2.16, O 2.18", "guest_moves_Å": 2.4, "film's_largest_move_Å": 1.5, "lesser_sites_passed": 7}], "film's_bonds_changed_at_the_end": {"broken": {"Ga–O": 5, "In–O": 6, "Zn–O": 13}, "made": {"Ga–O": 9, "In–O": 7, "Zn–O": 8}}, "lasting_change_in_the_film_eV": 0.42}}}, "doubts": ["Some of these results are doubtful; see the notes after them."], "notes_on_the_results": {"doubts": ["In cell 1 the guest leaves the film damaged, so a lower way probably exists, which may be a collective one.", "At the highest top in cell 3, the program questions the state or energy in PBEsol (changed_orbitals)."]}, "run_times": ["further relaxations at one charge, in r²SCAN at the searches' cutoff, in our DFT code, 3 runs (106 atoms): 174 to 227 s each on one H200.", "a stretch of the search for hops, in r²SCAN at the searches' cutoff, in our DFT code, 6 runs (106 atoms): 775 to 3,215 s each on one H200.", "searches for saddles and their ends with a learned potential, and not DFT, 8 runs (106 atoms): 580 to 862 s each on one shared H100.", "saddles from proposed paths, in r²SCAN at the searches' cutoff, in our DFT code, 2 runs (106 atoms): 410 to 475 s each on one H200.", "bands that could complete a lower chain, in r²SCAN at the searches' cutoff, in our DFT code, 5 runs (106 atoms): 85 to 156 s each on one H100.", "relaxations of the film with the guest taken out, in r²SCAN at the searches' cutoff, in our DFT code, 4 runs (105 atoms): 258 to 539 s each on 4 vCPUs (AMD EPYC, AMD EPYC 9755).", "single points in r²SCAN, with the search for lower states, in our DFT code, 13 runs (105 to 106 atoms): 107 to 1,345 s each on 8 vCPUs (AMD EPYC, AMD EPYC 9755, Intel Xeon).", "a stretch of the search for hops, in r²SCAN at the searches' cutoff, in our DFT code, 5 runs (106 atoms): 837 to 4,241 s each on one H100.", "saddles from proposed paths, in r²SCAN at the searches' cutoff, in our DFT code (106 atoms): 532 s on one H100.", "single points in r²SCAN, then r²SCAN+rVV10, then PBEsol, with the search for lower states, in our DFT code, 7 runs (106 atoms): 227 to 548 s each on 8 vCPUs (AMD EPYC, AMD EPYC 9755, Intel Xeon).", "single points in HSE06, then DD-PBE0, with the search for lower states, in our DFT code, 2 runs (106 atoms): 42 to 45 s each on one H100.", "single points in HSE06, then DD-PBE0, with the search for lower states, in our DFT code, 5 runs (106 atoms): 44 to 54 s each on one H200."]}